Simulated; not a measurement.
{"formula": "Sc8FeGa2", "space_group": "C2/m", "property": "plasma frequency and Fermi velocity", "method": {"name": "r²SCAN", "program": "The DFT code and BoltzTraP2 26.3.1", "known_error": "In our tests on 28 metals, its plasma frequencies missed the measured ones by 13% in the median and were mostly too high, most of all in the magnets Fe and FeSn, at 1.7 and 2.6 times the measured."}, "notes": ["BoltzTraP2 interpolated the bands from 684 irreducible k-points. The sums over the Fermi surface are at 300 K, without spin–orbit coupling. The plasma frequency is Drude's, unscreened. All electrons are taken to have one mean free path λ, which isn't calculated. Correlations that make electrons heavier are left out.", "These are the figures of the magnetic order that is given, and can change much with that order.", "The remaining notes are on the crystal's structure and ground state.", "r²SCAN puts the magnetic metals Cr, Fe and Co too low in energy beside many of their compounds, so one that has been made can seem unstable, most of all where that element is among its competing phases.", "r²SCAN can give a metal moments that are too large, or that the real one lacks, and can choose the wrong order."], "values": {"plasma_frequency_eV": 2.06, "rms_fermi_velocity_1e5_m_per_s": 2.35, "resistivity_times_mean_free_path_1e-16_ohm_m2": 28.9, "lowest_plasma_frequency_eV": 1.66, "highest_plasma_frequency_eV": 2.48, "resistivity_times_mean_free_path_along_best_axis_1e-16_ohm_m2": 22.0, "resistivity_times_mean_free_path_along_worst_axis_1e-16_ohm_m2": 43.4, "spin_polarisation_of_current_percent": 12}, "structure": {"cell": {"a": 15.894, "b": 4.893, "c": 6.354, "beta": 112.9}, "sites": [["Sc", "4i", 0.0981, 0, 0.4162], ["Sc", "4i", 0.1486, 0, 0.9338], ["Sc", "4i", 0.304, 0, 0.7353], ["Sc", "4i", 0.4871, 0, 0.2224], ["Fe", "2a", 0, 0, 0], ["Ga", "4i", 0.3224, 0, 0.3114]], "relaxed_in": "r²SCAN", "starting_structure": "a calculated one from the Alexandria database"}, "ground_state": {"method": "r²SCAN", "program": "dft", "energy_above_hull_meV_per_atom": 66, "magnetic_order": "ferrimagnetic"}, "notes_on_the_results": {"notes": ["The plasma frequency is 2.48 eV at 4° from c, 1.98 along b and 1.66 at 4° from the normal to the bc plane, with a root mean square of 2.06.", "The resistivity times λ is 22.0 × 10⁻¹⁶ Ω m² at 2° from c, 28.3 along b and 43.4 at 2° from the normal to the bc plane, with a harmonic mean of 28.9.", "The mean plasma frequency is 1.55 eV for the majority spin and 1.37 eV for the minority spin, which add in squares. In these sums the two spins have 0.44 and 0.17 states per eV and atom, with root-mean-square velocities of 2.07 and 2.97 × 10⁵ m/s. With one relaxation time, the current's spin polarisation is 12%, in favour of the majority spin."]}, "run_times": {"this_property": ["r²SCAN single point with band energies, 5 runs (11 atoms, 384 k-points, spin-polarised): from 32 s (bands at 94 k-points) to 67 s (bands at 320 k-points) on 16 vCPUs, summing to 4.0 min.", "BoltzTraP2, band interpolation and Boltzmann transport, 3 runs (11 atoms): from 4 s (14 bands, 94 irreducible k-points) to 7 s (15 bands, 684 irreducible k-points) on 4 vCPUs (Intel Xeon), summing to 16 s.", "Together these used 66 vCPU-minutes."]}}